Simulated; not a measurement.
{"formula": "Sc2RuGaC", "space_group": "P4/mmm", "property": "optical response and colour of a metal", "method": {"name": "r²SCAN", "program": "dft", "known_error": "In our tests on 21 metals, its reflectance near 633 nm missed the measured one by 4 percentage points in the median, but by 19 to 28 in copper, TiN and AuAl₂, and in an earlier test by 38 in VN."}, "notes": ["The spectrum is that of independent particles, without local fields or spin–orbit coupling. The free electrons' damping isn't calculated, but taken as 0.1 eV. The transitions between bands are smeared by 0.1 eV, and their lifetimes, which would smooth peaks and dips, are left out.", "A reflectance is a flat surface's at normal incidence, and the colour is that of its mirror reflection in daylight. They and ε are means over polarisations. The film is free-standing and has that mean ε, and the sunlight is AM1.5G. The sphere is far smaller than the wavelength, and a value for a range is a mean over photon energy. The dip is the lowest clear local minimum from 390 to 750 nm, and its place is only rough.", "The lowest plasmon is taken as the first energy at which ε₁ rises through zero with an ε₂ under 2, or under 5 if that zero is sharp. The strongest peak of energy loss can lie far higher. Over 8 eV ε₁ often grazes zero, so the plasmon can be many eV wide, and another zero could have counted. Its energy hasn't been tested against measurement."], "values": {"unscreened_plasma_energy_of_free_electrons_eV": 4.77, "least_unscreened_plasma_energy_over_polarisations_eV": 4.45, "polarisation_of_plasmon_and_onset": "along c", "lowest_plasmon_eV": 16.19, "interband_onset_eV": null, "reflectance_percent": {"450 nm": 50, "550 nm": 47, "633 nm": 53, "650 nm": 54}, "permittivity_at_633_nm": {"ε1": -0.59, "ε2": 20}, "dip_in_reflectance": {"wavelength_nm": 510, "reflectance_percent": 44}, "interband_ε2": {"0.5 eV": 23, "0.75 eV": 13, "1 eV": 14, "1.25 eV": 16, "1.5 eV": 22, "2 eV": 18, "3 eV": 16, "5 eV": 8.9}, "plasmonic_quality_−ε1/ε2_at_633_nm": 0.03, "colour_CIELAB": {"L*": 75, "a*": 6, "b*": -1, "C*": 7}, "sunlight_absorbed_by_an_opaque_piece_percent": 47, "daylight_through_a_10_nm_film_percent": 28, "width_of_hyperbolic_range_eV": 0.0, "absorption_of_a_small_sphere_in_water_um2_per_um3": {"400 to 700 nm": 14, "700 to 1350 nm": 6.2}, "mean_interband_ε2_from_800_to_2500_nm": 16}, "structure": {"cell": {"a": 4.512, "c": 3.889}, "sites": [["Sc", "2e", 0, 0.5, 0.5], ["Ru", "1a", 0, 0, 0], ["Ga", "1c", 0.5, 0.5, 0], ["C", "1b", 0, 0, 0.5]], "relaxed_in": "r²SCAN", "starting_structure": "a calculated one from the Alexandria database"}, "ground_state": {"method": "r²SCAN", "program": "dft", "energy_above_hull_meV_per_atom": 66, "magnetic_order": "none"}, "notes_on_the_results": {"notes": ["The free electrons' plasma energy is 4.77 eV (4.4 across c and 5.3 along c). The plasmon is given for light polarised along c, where the crystal conducts best. That polarisation's ε₁ first rises through zero at 1.06 eV, but with an ε₂ of 13 that is too damped to count as a plasmon. The lowest zero that is sharp, or has little loss, is the plasmon at 16.19 eV.", "Up to 8 eV, the mean ε₂ of the transitions between bands has local peaks of 24 at 1.7 eV, 17 at 2.8 eV and 9.6 at 6.0 eV. For light polarised along c, the ε₂ of the transitions between bands is already over 1 at 0.3 eV, the lowest energy that is looked at, so no onset is given. A clear window, in which it stays under 1 just above the plasmon, is looked for only where the plasmon lies under 5 eV.", "At 633 nm, depending on the polarisation, it reflects 51% across c and 59% along c, a contrast of 8 points.", "Between 0.5 and 5 eV, a small sphere of it in water absorbs with its most prominent peak at 1.05 eV, where its cross-section for each volume is 6.9 μm² per μm³ and ε is −1.0 + 13i for the polarisation that absorbs most. By 5 eV that cross-section has risen further, to 52. The sphere's plasmon needs ε₁ near −3.5 and a small ε₂.", "From 1.80 eV to 3.14 eV, ε₁ is negative for one polarisation and positive for another, and that is the widest of several such stretches. But to count as hyperbolic it has to be larger in size than ε₂ in both, and no such range is 0.05 eV wide. Within that stretch it comes nearest at 2.88 eV, where ε is 2.9 + 16i across c and −3.2 + 18i along c."]}, "run_times": {"this_property": ["r²SCAN single point with independent-particle optics (5 atoms, 768 k-points, 384-point k-mesh for the optics, 70 bands, k·p interpolation between the k-points): 42 s on 4 vCPUs (AMD EPYC)."]}}